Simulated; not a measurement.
{"material": "amorphous Zr₀.₇Ti₀.₃O₁.₇₁N₀.₁₉ on 4H-SiC", "family": "amorphous insulators on GaN and silicon carbide", "design": {"channel": "4H-SiC", "host": "Zr", "guest": "Ti", "share": 0.3, "nitrogen": 0.1}, "what": "one cell of amorphous Zr₀.₇Ti₀.₃O₁.₇₁N₀.₁₉", "formula": "Ti10Zr24N6O59", "method": "Quenched from the melt with the learned potential PET-MAD, which also gave the vibrations, and relaxed with its cell in r²SCAN (our DFT code). The gap with vibrations is from one snapshot, so its difference from the gap at rest is noisy. A gap is at Γ. It passes over one filled level for every 20 anions, and up to as many empty ones that are spread over fewer than ten atoms. The optical permittivity is from r²SCAN in VASP.", "check_against_measurements": {"summary": "Barriers for holes were compared with 18 photoemission values from three groups, mostly of simple oxides on GaN. A change of insulator within one group's values was 0.63 eV off, against 1.03 eV for predicting no change, but among the metal oxides alone it was hardly better than predicting no change. Barriers for electrons failed the same check (1.6 eV off, no better than no change), and oxynitrides, the interface's own dipole and the other properties are unchecked.", "properties": {"barrier for holes": {"bar": "missed, with an error in a change of 0.63 eV, where 0.5 was allowed and predicting no change gives 1.03", "least_change_taken_as_resolved": "0.65 eV"}}, "failed": {"barrier for electrons": "an error in a change of 1.63 eV, against a bar of 0.50 and 1.60 for predicting no change"}}, "known_limit": "Against 12 measured cases on GaN and SiC, ten of this method's conduction edges were within about 0.8 eV, as often high as low. MgO's was about 3 eV too low, and that of an oxide of Al and Ti 1.5 eV too high. So a change in the barrier for electrons between insulators was no better than predicting none.", "caveats": ["By our own rule, a cell is partly crystallised if its cations' strongest Bragg peak is over half a perfect crystal's. Glassy ones have 0.15 to 0.4 of it, and some lie between.", "The hybrid's gaps of these glasses can miss those of real films by about 2 eV either way. Silica's is 9.9 eV against a measured 8.9 (Afanas'ev and Stesmans, 2000), and MgO's barriers on GaN are 2.3 eV for holes and 0.1 for electrons, against a measured 1.2 and 2.8 (Supardan and colleagues, 2019)."], "quench_ps": 13.8, "partly_crystallised": false, "density_g_cm3": 4.748, "optical_permittivity_zz": 4.894, "gap_ev": {"r2scan": 3.197, "hse06": 4.229, "dielectric_dependent_pbe0": 4.59, "dielectric_dependent_pbe0_with_vibrations": 4.598}, "cations": {"Ti": {"anions_around": 5.3, "median_bond_angstrom": 1.942}, "Zr": {"anions_around": 6.5, "median_bond_angstrom": 2.132}}, "largest_force_left_ev_angstrom": 0.02, "structure_from_learned_potential": {"lattice_angstrom": [[10.875, 0.0, 0.0], [0.0, 10.875, 0.0], [0.0, 0.0, 10.875]], "sites_fractional": [["Ti", 0.2414, 0.4033, 0.758], ["Ti", 0.2617, 0.9543, 0.9497], ["Ti", 0.8731, 0.4511, 0.7042], ["Zr", 0.4039, 0.9296, 0.6913], ["Zr", 0.7389, 0.6363, 0.5256], ["O", 0.3715, 0.613, 0.4379], ["O", 0.9178, 0.542, 0.5502], ["Zr", 0.7153, 0.2777, 0.4576], ["O", 0.3037, 0.5551, 0.6929], ["O", 0.437, 0.1197, 0.7152], ["O", 0.9377, 0.8927, 0.0674], ["O", 0.3761, 0.0638, 0.9819], ["O", 0.6464, 0.4454, 0.9855], ["Ti", 0.4282, 0.2391, 0.5803], ["O", 0.6044, 0.2124, 0.5917], ["O", 0.4158, 0.4227, 0.8456], ["O", 0.337, 0.7722, 0.606], ["O", 0.9766, 0.4986, 0.2962], ["Zr", 0.4772, 0.5219, 0.0458], ["O", 0.5937, 0.6851, 0.3855], ["O", 0.4802, 0.0546, 0.2645], ["O", 0.344, 0.405, 0.3121], ["Ti", 0.6421, 0.0358, 0.2259], ["O", 0.6, 0.222, 0.8793], ["Zr", 0.5144, 0.5234, 0.7129], ["N", 0.4674, 0.719, 0.0916], ["Zr", 0.7373, 0.2844, 0.9997], ["Zr", 0.7858, 0.858, 0.738], ["O", 0.9976, 0.8539, 0.3401], ["O", 0.1484, 0.5183, 0.4605], ["O", 0.971, 0.9025, 0.774], ["O", 0.1169, 0.3078, 0.3191], ["O", 0.794, 0.052, 0.6236], ["O", 0.2822, 0.2989, 0.6454], ["N", 0.8588, 0.3075, 0.6162], ["Zr", 0.0173, 0.375, 0.476], ["Zr", 0.0149, 0.6666, 0.3914], ["O", 0.7814, 0.0399, 0.8652], ["O", 0.0083, 0.1665, 0.8006], ["O", 0.1216, 0.0356, 0.0167], ["Zr", 0.0321, 0.3274, 0.9189], ["O", 0.1563, 0.6667, 0.2671], ["O", 0.5612, 0.2991, 0.3404], ["O", 0.4909, 0.9267, 0.5086], ["Zr", 0.1165, 0.9045, 0.6298], ["Zr", 0.7756, 0.5169, 0.2514], ["Zr", 0.1767, 0.4747, 0.2411], ["O", 0.2316, 0.8424, 0.0868], ["Zr", 0.4147, 0.2406, 0.254], ["O", 0.2603, 0.9805, 0.5394], ["O", 0.6329, 0.9165, 0.084], ["Zr", 0.9703, 0.2608, 0.2098], ["O", 0.5629, 0.669, 0.6078], ["O", 0.5798, 0.5144, 0.2058], ["O", 0.7935, 0.627, 0.0918], ["O", 0.6778, 0.1576, 0.125], ["O", 0.1027, 0.7342, 0.5553], ["Zr", 0.8465, 0.9661, 0.4305], ["Zr", 0.0861, 0.948, 0.2005], ["O", 0.886, 0.2811, 0.3784], ["N", 0.8674, 0.4236, 0.8833], ["N", 0.4321, 0.3204, 0.0855], ["O", 0.0811, 0.3803, 0.0935], ["O", 0.8096, 0.6682, 0.7314], ["O", 0.3684, 0.8246, 0.3281], ["Ti", 0.471, 0.7629, 0.465], ["Zr", 0.5097, 0.4905, 0.38], ["Zr", 0.9546, 0.0248, 0.9215], ["O", 0.7957, 0.8238, 0.5445], ["O", 0.9698, 0.0797, 0.247], ["O", 0.8308, 0.6731, 0.35], ["O", 0.4786, 0.4099, 0.564], ["O", 0.8121, 0.3603, 0.1599], ["N", 0.7019, 0.47, 0.4267], ["O", 0.5573, 0.6304, 0.8793], ["O", 0.0763, 0.2265, 0.5603], ["O", 0.6935, 0.478, 0.7133], ["O", 0.9998, 0.0095, 0.5391], ["Zr", 0.7487, 0.584, 0.9028], ["Ti", 0.3489, 0.9931, 0.3921], ["Ti", 0.3233, 0.729, 0.1744], ["Zr", 0.5472, 0.8178, 0.9435], ["O", 0.7437, 0.7825, 0.9236], ["O", 0.2161, 0.9632, 0.779], ["O", 0.7217, 0.1002, 0.3766], ["O", 0.3811, 0.8433, 0.8676], ["N", 0.5927, 0.9166, 0.758], ["O", 0.9207, 0.2018, 0.0176], ["Zr", 0.4102, 0.2421, 0.9267], ["Ti", 0.2504, 0.6303, 0.5553], ["O", 0.2225, 0.2974, 0.8928], ["Ti", 0.9519, 0.1586, 0.6409], ["O", 0.2312, 0.0318, 0.2803], ["Zr", 0.7851, 0.8111, 0.1196], ["Zr", 0.6414, 0.1002, 0.7403], ["O", 0.2999, 0.5556, 0.1175], ["O", 0.3757, 0.1681, 0.443], ["O", 0.0709, 0.4297, 0.7491], ["O", 0.7522, 0.9009, 0.2784]]}, "structure_after_r2scan": {"lattice_angstrom": [[10.954, -0.023, -0.03], [-0.023, 11.079, 0.004], [-0.03, 0.004, 10.65]], "sites_fractional": [["Ti", 0.2395, 0.4046, 0.7558], ["Ti", 0.2595, 0.9587, 0.9526], ["Ti", 0.867, 0.4457, 0.7025], ["Zr", 0.4033, 0.9283, 0.6903], ["Zr", 0.7393, 0.6372, 0.5283], ["O", 0.3721, 0.6136, 0.4308], ["O", 0.9171, 0.5404, 0.553], ["Zr", 0.7152, 0.2795, 0.4555], ["O", 0.3057, 0.5522, 0.6906], ["O", 0.4395, 0.115, 0.7125], ["O", 0.9336, 0.8948, 0.071], ["O", 0.3644, 0.0762, 0.9859], ["O", 0.6484, 0.4478, 0.98], ["Ti", 0.4313, 0.237, 0.58], ["O", 0.6064, 0.2131, 0.5922], ["O", 0.4174, 0.4272, 0.8507], ["O", 0.3448, 0.7681, 0.6082], ["O", 0.9769, 0.5002, 0.2967], ["Zr", 0.4765, 0.5206, 0.0422], ["O", 0.5956, 0.6867, 0.3825], ["O", 0.4814, 0.0572, 0.2634], ["O", 0.3431, 0.4015, 0.3122], ["Ti", 0.6423, 0.0365, 0.2234], ["O", 0.5993, 0.2231, 0.8766], ["Zr", 0.5141, 0.5209, 0.7127], ["N", 0.4628, 0.7142, 0.0896], ["Zr", 0.7355, 0.2889, 0.9997], ["Zr", 0.784, 0.8601, 0.7392], ["O", 0.997, 0.8508, 0.3398], ["O", 0.1498, 0.5198, 0.463], ["O", 0.9685, 0.9073, 0.7759], ["O", 0.1151, 0.3112, 0.3234], ["O", 0.7928, 0.0483, 0.621], ["O", 0.2889, 0.2948, 0.6519], ["N", 0.857, 0.3013, 0.6204], ["Zr", 0.0214, 0.3774, 0.4831], ["Zr", 0.015, 0.6659, 0.3912], ["O", 0.779, 0.0405, 0.8657], ["O", 0.0117, 0.1641, 0.8024], ["O", 0.1181, 0.0353, 0.0184], ["Zr", 0.0312, 0.3257, 0.9168], ["O", 0.1546, 0.6631, 0.2657], ["O", 0.5597, 0.3, 0.3408], ["O", 0.4922, 0.923, 0.5053], ["Zr", 0.1138, 0.906, 0.6285], ["Zr", 0.7787, 0.5161, 0.2519], ["Zr", 0.1766, 0.4741, 0.2421], ["O", 0.2284, 0.8432, 0.0873], ["Zr", 0.4141, 0.2403, 0.2533], ["O", 0.2614, 0.9722, 0.5371], ["O", 0.6313, 0.9116, 0.0874], ["Zr", 0.9695, 0.2607, 0.2132], ["O", 0.562, 0.6623, 0.6051], ["O", 0.5809, 0.5133, 0.2039], ["O", 0.7944, 0.6275, 0.0927], ["O", 0.6803, 0.1541, 0.1198], ["O", 0.1084, 0.736, 0.5553], ["Zr", 0.8433, 0.9688, 0.4341], ["Zr", 0.0842, 0.949, 0.2033], ["O", 0.8877, 0.2874, 0.3825], ["N", 0.8714, 0.4283, 0.8844], ["N", 0.4388, 0.321, 0.0841], ["O", 0.0788, 0.3783, 0.0947], ["O", 0.8047, 0.6735, 0.7298], ["O", 0.3669, 0.8241, 0.3252], ["Ti", 0.4729, 0.7613, 0.4612], ["Zr", 0.5101, 0.4899, 0.3781], ["Zr", 0.9501, 0.0268, 0.9262], ["O", 0.7953, 0.8233, 0.5437], ["O", 0.9726, 0.082, 0.2497], ["O", 0.8312, 0.6725, 0.3484], ["O", 0.4794, 0.4076, 0.564], ["O", 0.8098, 0.3581, 0.1631], ["N", 0.7005, 0.471, 0.4273], ["O", 0.559, 0.6315, 0.8775], ["O", 0.0768, 0.2259, 0.5619], ["O", 0.6955, 0.4808, 0.7112], ["O", 0.0008, 0.0119, 0.5368], ["Zr", 0.7501, 0.5871, 0.902], ["Ti", 0.3523, 0.9897, 0.3879], ["Ti", 0.3191, 0.7256, 0.1717], ["Zr", 0.5474, 0.8145, 0.9449], ["O", 0.7441, 0.7831, 0.9267], ["O", 0.2157, 0.962, 0.7782], ["O", 0.7244, 0.1044, 0.3741], ["O", 0.3834, 0.8544, 0.8731], ["N", 0.5928, 0.9148, 0.7576], ["O", 0.9181, 0.2047, 0.0168], ["Zr", 0.4105, 0.2446, 0.9233], ["Ti", 0.2542, 0.6329, 0.5528], ["O", 0.2218, 0.3075, 0.8968], ["Ti", 0.9532, 0.1577, 0.641], ["O", 0.2327, 0.0301, 0.2786], ["Zr", 0.7858, 0.8089, 0.1258], ["Zr", 0.6408, 0.097, 0.7402], ["O", 0.2994, 0.5535, 0.1164], ["O", 0.3754, 0.1639, 0.4439], ["O", 0.0713, 0.4223, 0.738], ["O", 0.7502, 0.9041, 0.282]]}, "run_times": ["r²SCAN and HSE06 on the channel's crystal in our DFT code (8 atoms): 8 s on 16 vCPUs (Intel Xeon).", "melt, quench and vibrations of the glass with PET-MAD, 6 runs (99 atoms): 1,753 to 3,005 s each on 4 vCPUs (AMD EPYC).", "r²SCAN relaxation of the glass in our DFT code, 6 runs (99 atoms): 328 to 1,678 s each on 16 vCPUs (Intel Xeon).", "levels of the glass in our DFT code, once with HSE06 and twice with dielectric-dependent PBE0, 6 runs (99 atoms): 212 to 726 s each on 16 vCPUs (AMD EPYC, Intel Xeon).", "melt and quench of the insulator on the channel with PET-MAD, 10 runs (275 atoms): 1,166 to 2,054 s each on 16 vCPUs (AMD EPYC, Intel Xeon).", "r²SCAN relaxation of the stack in our DFT code, 10 runs (371 atoms): 227 to 469 s each on 16 vCPUs (AMD EPYC, Intel Xeon)."]}